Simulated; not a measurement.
{"formula": "Ag2SO4", "space_group": "Fddd", "property": "Raman spectrum", "method": {"name": "harmonic modes at Γ, from force constants, Born charges and Raman tensors by perturbation theory in r²SCAN, with Placzek's formula for a powder's areas at 532 nm and 300 K, off resonance", "program": "The DFT code, with our own scripts for the modes, their symmetries and their areas", "known_error": "In our tests on 40 insulators, half of 110 measured Raman lines were met within 1.4%, and nine in ten within 7%; the line of largest area was the one that is measured strongest in 8 of 10 crystals (whose spectra we took from memory), and no efficiency was set against a measured one."}, "notes": ["Strongest means of largest area. Widths aren't calculated, and a narrow line may stand taller.", "Only a few kinds of bond are examined in naming a mode's motion, so it may also stretch others.", "The remaining notes are on the crystal's structure and ground state.", "r²SCAN puts Cu's and Ag's filled d levels too high, so such a compound's gap is typically 0.8 to 1.5 eV too narrow, and can close."], "caution": "Some of these results are doubtful; see the notes after them.", "values": {"lines_allowed_by_symmetry": 21, "strongest_line_cm-1": 962, "strongest_line_percent_of_area": 60, "strongest_line_efficiency_1e-9_per_cm_per_sr": 250, "total_efficiency_1e-9_per_cm_per_sr": 420, "lines": [{"frequency_cm-1": 33, "symmetry": "B3g", "area_percent_of_strongest": null, "kinetic_energy_and_motion": "Ag 94%"}, {"frequency_cm-1": 40, "symmetry": "B1g", "area_percent_of_strongest": null, "kinetic_energy_and_motion": "O 77%, Ag 22%; turns SO₄ groups"}, {"frequency_cm-1": 49, "symmetry": "B2g", "area_percent_of_strongest": null, "kinetic_energy_and_motion": "Ag 89%"}, {"frequency_cm-1": 54, "symmetry": "B1g", "area_percent_of_strongest": 1, "kinetic_energy_and_motion": "Ag 58%, O 34%"}, {"frequency_cm-1": 67, "symmetry": "Ag", "area_percent_of_strongest": 2, "kinetic_energy_and_motion": "Ag 100%"}, {"frequency_cm-1": 70, "symmetry": "B3g", "area_percent_of_strongest": 1, "kinetic_energy_and_motion": "Ag 74%, O 19%"}, {"frequency_cm-1": 103, "symmetry": "B1g", "area_percent_of_strongest": 2, "kinetic_energy_and_motion": "Ag 96%"}, {"frequency_cm-1": 107, "symmetry": "B2g", "area_percent_of_strongest": 4, "kinetic_energy_and_motion": "O 90%; turns SO₄ groups"}, {"frequency_cm-1": 156, "symmetry": "B3g", "area_percent_of_strongest": "<1", "kinetic_energy_and_motion": "O 56%, S 24%, Ag 19%; shifts SO₄ groups"}, {"frequency_cm-1": 167, "symmetry": "B2g", "area_percent_of_strongest": 2, "kinetic_energy_and_motion": "O 72%, S 19%; shifts SO₄ groups"}, {"frequency_cm-1": 221, "symmetry": "B1g", "area_percent_of_strongest": "<1", "kinetic_energy_and_motion": "O 50%, S 26%, Ag 23%; shifts SO₄ groups"}, {"frequency_cm-1": 222, "symmetry": "B3g", "area_percent_of_strongest": "<1", "kinetic_energy_and_motion": "O 88%; turns SO₄ groups"}, {"frequency_cm-1": 405, "symmetry": "Ag", "area_percent_of_strongest": 7, "kinetic_energy_and_motion": "O 100%; bends SO₄ groups"}, {"frequency_cm-1": 456, "symmetry": "Ag", "area_percent_of_strongest": 18, "kinetic_energy_and_motion": "O 100%; bends SO₄ groups"}, {"frequency_cm-1": 572, "symmetry": "B3g", "area_percent_of_strongest": 1, "kinetic_energy_and_motion": "O 74%, S 26%; bends SO₄ groups"}, {"frequency_cm-1": 604, "symmetry": "B2g", "area_percent_of_strongest": 2, "kinetic_energy_and_motion": "O 76%, S 24%; bends SO₄ groups"}, {"frequency_cm-1": 606, "symmetry": "B1g", "area_percent_of_strongest": 6, "kinetic_energy_and_motion": "O 81%, S 19%; bends SO₄ groups"}, {"frequency_cm-1": 962, "symmetry": "Ag", "area_percent_of_strongest": 100, "kinetic_energy_and_motion": "O 100%; stretches S–O symmetrically"}, {"frequency_cm-1": 1033, "symmetry": "B3g", "area_percent_of_strongest": "<1", "kinetic_energy_and_motion": "O 57%, S 43%; stretches S–O antisymmetrically"}, {"frequency_cm-1": 1074, "symmetry": "B2g", "area_percent_of_strongest": 8, "kinetic_energy_and_motion": "O 56%, S 44%; stretches S–O antisymmetrically"}, {"frequency_cm-1": 1082, "symmetry": "B1g", "area_percent_of_strongest": 13, "kinetic_energy_and_motion": "O 55%, S 45%; stretches S–O antisymmetrically"}], "optical_modes_by_where_symmetry_allows_them": {"Raman": "4Ag + 6B1g + 5B2g + 6B3g", "infrared": "5B1u + 4B2u + 5B3u", "neither Raman nor infrared": "4Au"}, "mean_electronic_permittivity": 3.35}, "structure": {"origin_choice": 2, "cell": {"a": 5.573, "b": 10.963, "c": 12.541}, "sites": [["Ag", "16f", 0.125, 0.4263, 0.125], ["S", "8a", 0.125, 0.125, 0.125], ["O", "32h", 0.0267, 0.2955, 0.4436]], "relaxed_in": "r²SCAN", "starting_structure": "a measured one from the Crystallography Open Database"}, "ground_state": {"method": "r²SCAN", "program": "dft", "energy_above_hull_meV_per_atom": 0, "magnetic_order": "none"}, "notes_on_the_results": {"notes": ["Its lines under 50 cm⁻¹ aren't counted among the strongest, in the shares or in the efficiencies. They lie close to the laser's own line, and their areas go nearly as the inverse square of an unsure frequency. As calculated, and in percent of the strongest line above 50 cm⁻¹, those areas are under 1 at 33, under 1 at 40 and under 1 at 49 cm⁻¹.", "In the vibration at 962 cm⁻¹, with the largest move of an atom taken as 0.1 Å, the first-order changes of length include +0.10 Å for S–O (1.49 Å long) and −0.06 to −0.01 Å for Ag–O (2.36 to 2.71 Å long, and changing most at 2.36).", "With a least direct gap of only 1.95 eV in r²SCAN, the Raman strengths are rough, and in our test a gap of 1.2 eV gave ZnO the wrong strongest line. They grow fast as a gap narrows, so any error in the gap shows in them, and a laser of 2.33 eV that is near the real gap, or above it, gives other strengths, by resonance.", "A separate calculation of its harmonic spectrum, by frozen waves, found no imaginary mode at its own wavevectors.", "The remaining notes are on the crystal's structure and ground state.", "Its cell's b ends 7% longer than in the measured structure from which it began, which is beyond the usual error."]}, "run_times": {"this_property": ["r²SCAN DFPT Γ-point phonons, permittivity and Born charges with their ground state (14 atoms, 96 k-points, further k-points of its own for the field's response): 38 s on 16 vCPUs (AMD EPYC).", "r²SCAN DFPT Raman tensors and χ⁽²⁾ with their ground state (14 atoms, 4×4×4 k-mesh, 5×5×5 k-mesh for the density and further k-points of its own for the field's response): 1.8 min on 16 vCPUs (AMD EPYC).", "Together these used 39 vCPU-minutes."]}}